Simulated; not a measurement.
{"formula": "NaRuO4", "space_group": "I4_1/a", "property": "altermagnetism and spin splitting", "method": {"name": "r²SCAN", "program": "dft", "known_error": "Its classing of a given order agreed with a second analysis for all 137 antiferromagnets in our tests, so it is as sure as the calculated order and structure."}, "notes": ["These values belong to the calculated collinear order, which may well not be the real one, and another order would have others.", "In the calculated order, spins are opposed in all of the Ru–Ru pairs at 3.94 Å and in none at 5.22 Å. The real crystal's pattern can be another.", "The remaining notes are on the crystal's structure and ground state.", "r²SCAN can choose the wrong magnetic order, or give one to a crystal that really has none."], "caution": "The crystal's structure or ground state is in some doubt; see the notes after the results.", "structure": {"origin_choice": 2, "cell": {"a": 5.221, "c": 11.826}, "sites": [["Na", "4a", 0, 0.25, 0.125], ["Ru", "4b", 0, 0.25, 0.625], ["O", "16f", 0.1442, 0.0099, 0.7027]], "relaxed_in": "r²SCAN", "starting_structure": "a calculated one from the Alexandria database"}, "values": {"is_altermagnet": false, "largest_spin_moment_within_a_sphere_μB": 0.35}, "ground_state": {"method": "r²SCAN", "program": "dft", "energy_above_hull_meV_per_atom": 11, "magnetic_order": "antiferromagnetic"}, "notes_on_the_results": {"notes": ["It isn't an altermagnet, since an inversion takes one spin's atoms to the other's, which makes the two spins' bands the same at every k-point. None of the orders that were searched is one.", "The remaining notes are on the crystal's structure and ground state.", "Without a U, the gap in r²SCAN of a compound with moments on an open d shell can be several times too narrow.", "The ground state leaves out spin–orbit coupling, which is strong on Ru, and can change or remove the moments, and with them the order and any gap."]}}